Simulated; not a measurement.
{"formula": "EuTiO3", "space_group": "Pm-3m", "property": "each d shell's own U and V, and the gap and moments with them", "method": {"name": "linear response for U and V in r²SCAN, starting from the crystal as relaxed in HSE06", "program": "dft", "settings": {"element": "Ti"}, "run_in": "r²SCAN+U+V", "in_general": "U, the repulsion within a d shell, and V, that with the ligands' p shells, come from their occupations' response to shifted levels, self-consistently in r²SCAN, on the ground state's structure and magnetic order. A U belongs to its functional and orbitals, here the 2+ ions'. Gaps missed measured ones by 0.4 eV on average in chlorides, bromides and chalcogenides, and 1 in oxides. MnF₂'s is over 3 eV too narrow. The DFT code calculates the states, their responses and each U and V. Our own scripts take means, gaps and orbitals' shares from its outputs, and the middle of any V that it gives only as a range."}, "caution": "Some of these results are doubtful; see the notes after them.", "values": {"mean_U_by_linear_response_in_r²SCAN_in_eV": null, "mean_V_to_the_ligands_by_linear_response_in_r²SCAN_in_eV": null, "band_gap_by_r²SCAN+U+V_in_eV": null, "band_gap_by_r²SCAN+U_with_its_own_U_and_no_V_in_eV": null, "largest_moment_of_an_atom_by_r²SCAN+U+V_in_μB": null}, "structure": {"cell": {"a": 3.895}, "sites": [["Eu", "1a", 0, 0, 0], ["Ti", "1b", 0.5, 0.5, 0.5], ["O", "3c", 0, 0.5, 0.5]], "relaxed_in": "HSE06", "starting_structure": "a measured one from the Crystallography Open Database"}, "notes_on_the_results": {"notes": ["Linear response in the DFT code, in r²SCAN, gives this crystal no U. With a first guess of U, 6 eV on Ti, the lowest state that was found in this cell has moments, and a gap of under 0.3 eV or none. The f electrons of Eu have no U, which may be why. In our tests the response of a magnetic metal seldom gave a sound U."], "on_the_method": {"caveats": ["The f electrons of Eu have no U, which may be why. In our tests the response of a magnetic metal seldom gave a sound U."]}}, "run_times": {"this_calculation": ["r²SCAN+U+V ground-state search (10 atoms, 2×2×2 k-mesh, spin-polarised): 20 s on 16 vCPUs (AMD EPYC)."]}}